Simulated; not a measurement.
{"formula": "Ba4SbP2", "space_group": "I-42d", "property": "relaxed structure and formation energy", "method": {"name": "r²SCAN+rVV10", "program": "dft"}, "notes": ["A learned potential took the relaxation's first steps, and DFT finished it. No distortion of lower symmetry was looked for, except any that an order of spins or orbitals brings, so the crystal may be unstable against one.", "The values with spin–orbit coupling rest on a further run, with no atom moved and the spins started along c. All the others leave it out.", "The hull is built from a list of measured and predicted phases of these elements, in the same method. Most of those were relaxed by a learned potential and then loosely by DFT, which in a few left the potential's cell as it was.", "The states at the Fermi level are averaged over about 0.1 eV.", "The formation energy is relative to bcc Ba, rhombohedral Sb and black P (measured enthalpies usually start from red P or else from white P, which lies higher).", "Our list of phases has no other structure of this formula, so none was compared."], "caution": "Some of these results are doubtful; see the notes after them.", "values": {"formation_energy_eV_per_atom": -1.209, "energy_above_hull_meV_per_atom": 85, "cohesive_energy_eV_per_atom": 3.89, "band_gap_eV": 0.0, "states_at_fermi_level_per_eV_per_atom": 1.0, "unenhanced_sommerfeld_coefficient_mJ_per_K2_per_mol_of_atoms": 2.36, "density_g_per_cm3": 4.9, "volume_Å3_per_atom": 35.45, "magnetic_order": "ferromagnetic", "kind_of_order_is_decided_in_this_method": false, "net_moment_μB_per_formula_unit": 0.55, "formation_energy_with_spin_orbit_eV_per_atom": -1.214, "band_gap_with_spin_orbit_eV": 0.0, "dimensions_of_bonding": 3, "is_polar": false, "nearest_neighbours_Å": {"Ba–P": 3.23, "Ba–Sb": 3.41}, "neighbours": {"Ba": "4 P at 3.23 to 3.63 Å and 2 Sb at 3.41 and 3.64 Å [BaP₄, with angles of 82 to 159°]", "Sb": "8 Ba (4 at 3.41 and 4 at 3.64 Å)", "P": "8 Ba at 3.23 to 3.63 Å"}, "shortest_distances_of_other_pairs_Å": {"Ba–Ba": 3.73}, "lowest_mixture_of_other_formulas": [{"formula": "Ba5P4", "space_group": "Cmce", "share_of_atoms": 0.643, "formation_energy_eV_per_atom": -1.291, "structure_is_from": "the Materials Project"}, {"formula": "Ba3Sb2", "space_group": "Pnma", "share_of_atoms": 0.357, "formation_energy_eV_per_atom": -1.299, "structure_is_from": "our own calculations"}], "energy_above_that_mixture_meV_per_atom": 85}, "structure": {"cell": {"a": 10, "c": 9.927}, "sites": [["Ba", "16e", 0.0737, 0.1728, 0.3136], ["Sb", "4a", 0, 0, 0], ["P", "8d", 0.3747, 0.25, 0.125]], "relaxed_in": "r²SCAN+rVV10", "before_relaxation": {"source": "a calculated one from the Alexandria database", "space_group": "I-42d", "cell": {"a": 10.155, "c": 10.019}, "sites": [["Ba", "16e", 0.0691, 0.1753, 0.3165], ["Sb", "4a", 0, 0, 0], ["P", "8d", 0.3791, 0.25, 0.125]]}}, "notes_on_the_results": {"notes": ["Through its 4 P, Ba shares a face with 1 Ba, edges with 5 Ba, and corners with 15 Ba (Ba–P–Ba 68 to 164°). That count leaves out Sb.", "The magnetic order is undecided, since the lowest states are too close to rank with confidence. DFT often gives a metal weak moments that the real one lacks, so this one's may not be real.", "Its states at the Fermi level have no value with spin–orbit coupling, since the ground state and the further runs with it and without it don't all have the same net moment, which may or may not be the coupling's doing.", "The moments vanish in a run with spin–orbit coupling, so the magnetic order that is given may exist only without it."], "on_the_method": {"known_error": "On compounds with a large volume per atom in our tests, it missed measured formation enthalpies by 0.06 eV per atom and volumes by 1.7% on average. Its competing phases and elements may have used any of our builds. Put on one zero, their energies agreed within 0.13 meV per atom in nine of ten, but about one magnetic run in fifty ended in another state."}}, "run_times": {"relaxation_and_ground_state": ["The learned potential PET-MAD, first guess at the structure, which DFT may not use (14 atoms): 13 s on 4 vCPUs (Intel Xeon).", "r²SCAN+rVV10 single point, 2 runs (14 atoms): 17 s (4×4×4 k-mesh, light settings) and 20 s (3×3×3 k-mesh, spin-polarised) on 4 vCPUs (AMD EPYC).", "r²SCAN+rVV10 single point, 4 runs (spin-polarised, light settings): from 8 s (14 atoms, 4×4×4 k-mesh) to 22 s (28 atoms, 32 k-points) on 16 vCPUs (AMD EPYC), summing to 49 s.", "r²SCAN+rVV10 relaxation, 3 runs (14 atoms): from 10 s (192 k-points, 2 steps) to 33 s (72 k-points, spin-polarised, 6 steps) on 16 vCPUs (AMD EPYC), summing to 69 s.", "r²SCAN+rVV10 single point with band energies (14 atoms, 192 k-points, bands at 59 k-points, spin-polarised): 44 s on 16 vCPUs (AMD EPYC).", "r²SCAN+rVV10 single point with density of states (14 atoms, 32 k-points, 256-point k-mesh for the density of states, spin-polarised): 22 s on 16 vCPUs (AMD EPYC).", "r²SCAN+rVV10+SOC single point with density of states (14 atoms, 32 k-points, 256-point k-mesh for the density of states): 47 s on 16 vCPUs (AMD EPYC).", "Together these used 65 vCPU-minutes."]}}